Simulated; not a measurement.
{"formula": "Ce2O3", "space_group": "P-3m1", "property": "relaxed structure and ground state", "method": {"name": "BEEF-vdW", "program": "VASP 6.6.1", "in_general": "The crystal is relaxed with density functional theory in VASP, a plane-wave PAW code, using BEEF-vdW, a nonlocal van der Waals functional that was trained on molecules, solids and surfaces, with spin. DFT starts from a learned potential's guess (PET-MAD or PET-OMat) where that lies near the starting structure, and from the starting structure too where the guess goes far. A few collinear magnetic orders are tried wherever a moment survives, and the relaxation keeps the starting symmetry unless such an order lowers it. All this is at 0 K, for perfectly ordered crystals, without zero-point energy, spin–orbit coupling or a Hubbard U. VASP gives the energies, forces and stresses, and our own optimiser moves the atoms and the cell, with the stress corrected for the finite cutoff.", "caveats": ["A structure of 1926 has it in P321. This is the accepted one, in P-3m1."]}, "notes": ["Ce's 4f electrons are in the valence. Functionals often place such levels poorly, and we haven't tested BEEF-vdW on them."], "caution": "Some of these results are doubtful; see the notes after them.", "structure": {"cell": {"a": 3.892, "c": 6.181}, "sites": [["Ce", "2d", "1/3", "2/3", 0.2466], ["O", "1a", 0, 0, 0], ["O", "2d", "1/3", "2/3", 0.6456]], "relaxed_in": "BEEF-vdW", "starting_structure": "a calculated one from the Materials Project", "before_relaxation": {"space_group": "P-3m1", "cell": {"a": 3.871, "c": 5.896}, "sites": [["Ce", "2d", "1/3", "2/3", 0.2387], ["O", "1a", 0, 0, 0], ["O", "2d", "1/3", "2/3", 0.6489]]}}, "values": {"volume_Å3_per_atom": 16.21, "density_g_per_cm3": 6.72, "formation_energy_eV_per_atom": -3.376, "band_gap_eV": 0.28, "least_direct_gap_eV": 0.28, "magnetic_order": "antiferromagnetic", "net_spin_moment_μB_per_formula_unit": 0.0, "largest_atomic_spin_moment_μB": 0.9}, "notes_on_the_results": {"notes": ["Relaxed Ce₂O₃: space group P-3m1, 5 atoms in the primitive cell, 16.21 Å³ per atom, 6.72 g/cm³", "Neighbours: Ce has 7 O (3 at 2.34, 1 at 2.47 and 3 at 2.72 Å). O1 has 6 Ce at 2.72 Å. O2 has 4 Ce (3 at 2.34 and 1 at 2.47 Å). The shortest Ce–Ce distance is 3.79 Å.", "Formation energy: −3.376 eV per atom, from fcc Ce (space group Fm-3m) and O₂ molecules.", "Magnetism: undecided, since the states that were compared may fill their orbitals differently. The results here are for the one that ends lowest, which is antiferromagnetic, with no net moment. Spins are opposed in all of the Ce–Ce pairs at 3.79 Å and in all at 3.85 Å. The spins form alternating (001) layers, 3.1 Å apart. The pairs that O bridges at over 140° are Ce–O–Ce at 5.43 Å (180°), all opposed. The moments within atomic spheres, whose radii are about 0.4 of each atom's shortest bond and so grow with it, are Ce ±0.90 μB.", "This is the lowest state found from 14 collinear starts. On the structure relaxed from parallel spins, rougher runs with fewer k-points give the states these energies in meV per Ce, by the share of Ce–Ce pairs that are opposed: this order (all at 3.72 Å, all at 3.85 Å, none at 3.88 Å and all at 5.37 Å), −21; 2/3 at 3.72 Å, 1/3 at 3.85 Å, 2/3 at 3.88 Å and none at 5.37 Å, −19.3; all at 3.72 Å, none at 3.85 Å, none at 3.88 Å and all at 5.37 Å, −17.8; 1/3 at 3.72 Å, 2/3 at 3.85 Å, 2/3 at 3.88 Å and all at 5.37 Å, −17.6; parallel, 0. With each relaxed and with the full k-points, this state lies 29 meV per Ce below parallel spins. The list leaves out further states, from −17.1 up.", "In our runs on such 4f spins, the parallel order and the best opposed one mostly lie within a few meV, so a difference this large probably comes from another filling of the 4f orbitals. It isn't counted as a coupling of the spins, and the order is in doubt.", "The starting symmetry leaves electrons in a partly filled degenerate level, which this order's lower symmetry splits. Parallel spins weren't found with it split alike, so the difference between the two isn't a coupling of spins alone, and isn't counted as one.", "Spin–orbit coupling, which is left out here, splits an f shell's levels by itself, so the real crystal may have no such gain and no such distortion.", "Band gap (BEEF-vdW): 0.28 eV, direct, at K."], "on_the_method": {"caveats": ["In our runs on such 4f spins, the parallel order and the best opposed one mostly lie within a few meV, so a difference this large probably comes from another filling of the 4f orbitals. It isn't counted as a coupling of the spins, and the order is in doubt."]}}, "run_times": {"this_calculation": ["VASP, BEEF-vdW single point, 19 runs: from 26 s (5 atoms, 75 k-points, spin-polarised, light settings) to 23 min (10 atoms, 120 k-points, spin-polarised, light settings) on 16 vCPUs, summing to 69 min.", "VASP, BEEF-vdW single point (20 atoms, 72 k-points, spin-polarised, light settings): 7.9 min on 32 vCPUs (Intel Xeon).", "The learned potential PET-OMat, finite-difference Hessian to precondition DFT's relaxation, 3 runs: from 9 s (5 atoms) to 10 s (10 atoms) on 4 vCPUs (Intel Xeon), summing to 29 s.", "VASP, BEEF-vdW relaxation, 3 runs (spin-polarised, 4 steps): from 2.6 min (5 atoms, 144 k-points) to 8.9 min (10 atoms, 144 k-points) on 16 vCPUs, summing to 16 min.", "VASP, BEEF-vdW single point with band energies (5 atoms, 800 k-points, bands at 196 k-points, spin-polarised): 3.7 min on 16 vCPUs (Intel Xeon).", "Together these used 28 vCPU-hours."]}}